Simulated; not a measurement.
{"formula": "MoFeSi", "space_group": "F-43m", "property": "lattice thermal conductivity", "of": {"temperature_K": 300}, "method": {"name": "the phonons' Boltzmann equation with three-phonon, four-phonon and isotope scattering but none by electrons, and wave-like tunnelling between branches, on forces from r²SCAN", "program": "Our DFT code, phono3py 4.13 and FourPhonon 1.3, with our own scripts for the force constants", "known_error": "In our test of r²SCAN near 300 K on 44 crystals that are bonded in three dimensions, it lay typically 13% above single crystals' measured values and 50% above polycrystals', and one in ten was off by a factor of 2. None of those was a metal or a magnet, or held hydrogen."}, "notes": ["The conductivity is a mean over directions, for the perfect lattice as it is at 0 K, whether or not that survives to this temperature.", "The force constants were fitted to the forces in 78 randomly displaced supercells, without the long-range forces of Born charges, which need a gap.", "In r²SCAN the crystal has no gap, or one of under 0.1 eV. Heat that electrons carry, which is most of a good metal's, is left out, and so is their scattering of phonons. In our test, InAs, InSb and black phosphorus, whose calculated gaps are under 0.1 eV, came within 13% of their measured conductivities. Cu, TiC and θ-TaN came within 15% of the lattice's part in published calculations that have that scattering, but W was 4 times as high. Al was about 2 to 3.5 times as high as published even without it. TiN, HfN, TaC and NbC, which were checked for their high values, were 4 to 9 times as high as published lattice parts.", "The strongest bonds set the cubic forces' share, which says little of a loosely held atom.", "The carriers' medians are weighted by the heat that each mode carries, and that of the free path needn't be the product of the other two. These medians follow whichever modes still carry the heat, so more scattering can raise them.", "Branches are counted from the lowest at each wavevector.", "The phonons' mesh has 4,913 wavevectors, and a listed mode's share of the heat is that of all its equivalent wavevectors together. The modes nearest Γ also stand for the longer waves that the mesh misses, so their shares, and those of the lowest frequencies, depend on the mesh.", "The grains' walls are taken to scatter every phonon.", "The crystal is taken as perfectly ordered, and any mixing of its elements on one kind of site, as in a solid solution, would usually lower the conductivity, and greatly if their masses differ widely.", "The heat capacity and the diffusivity too are the vibrations' alone.", "The supercells' electrons are smeared by 0.2 eV, which weakens any anomaly that comes from the Fermi surface.", "Wavevectors q are in the reciprocal axes of the conventional cell.", "The remaining notes are on the crystal's structure and ground state.", "r²SCAN puts the magnetic metals Cr, Fe and Co too low in energy beside many of their compounds, so one that has been made can seem unstable, most of all where that element is among its competing phases."], "caution": "The crystal's structure or ground state is in some doubt; see the notes after the results.", "values": {"conductivity_W_per_m_K": 39, "isotopically_pure_conductivity_W_per_m_K": 44, "conductivity_in_100_nm_grains_W_per_m_K": 21, "frequency_below_which_heat_is_carried_in_100_nm_grains_cm-1": {"50%": 149, "90%": 281}, "percent_of_heat_by_the_lowest_three_branches_in_100_nm_grains": 82, "lattice_thermal_diffusivity_mm2_per_s": 15, "isochoric_heat_capacity_MJ_per_m3_K": 2.55, "heat_carriers": {"median_free_path_nm": 63, "median_speed_km_per_s": 3.8, "median_lifetime_ps": 16, "percent_of_heat_capacity_that_carries_half_the_heat": 2.9}, "frequency_below_which_heat_is_carried_cm-1": {"50%": 123, "90%": 251}, "percent_of_heat_by_frequency_cm-1": {"0 to 50": 19, "50 to 100": 19, "100 to 150": 28, "150 to 200": 18, "200 to 250": 5, "250 to 300": 5, "over 300": 5}, "percent_of_heat_by_branch": {"1": 28, "2": 29, "3": 32, "4": 3, "5": 3, "6": 4, "7 to 9": 1}, "modes_that_carry_the_most_heat": [{"branch": 3, "at": "q = (1/17, 1/17, 1/17)", "equivalent_wavevectors": 8, "frequency_cm-1": 47, "speed_km_per_s": 7.5, "lifetime_ps": 150, "percent_of_heat": 6.2}, {"branch": 3, "at": "q = (2/17, 0, 0)", "equivalent_wavevectors": 6, "frequency_cm-1": 55, "speed_km_per_s": 7.5, "lifetime_ps": 92, "percent_of_heat": 2.7}, {"branch": 1, "at": "q = (1/17, 1/17, 1/17)", "equivalent_wavevectors": 8, "frequency_cm-1": 26, "speed_km_per_s": 4.2, "lifetime_ps": 200, "percent_of_heat": 2.5}, {"branch": 2, "at": "q = (1/17, 1/17, 1/17)", "equivalent_wavevectors": 8, "frequency_cm-1": 26, "speed_km_per_s": 4.2, "lifetime_ps": 200, "percent_of_heat": 2.5}, {"branch": 3, "at": "q = (3/17, 1/17, 1/17)", "equivalent_wavevectors": 24, "frequency_cm-1": 89, "speed_km_per_s": 7.0, "lifetime_ps": 29, "percent_of_heat": 2.3}, {"branch": 1, "at": "q = (2/17, 0, 0)", "equivalent_wavevectors": 6, "frequency_cm-1": 30, "speed_km_per_s": 4.1, "lifetime_ps": 180, "percent_of_heat": 1.6}, {"branch": 2, "at": "q = (2/17, 0, 0)", "equivalent_wavevectors": 6, "frequency_cm-1": 30, "speed_km_per_s": 4.1, "lifetime_ps": 180, "percent_of_heat": 1.6}, {"branch": 3, "at": "q = (2/17, 2/17, 0)", "equivalent_wavevectors": 12, "frequency_cm-1": 76, "speed_km_per_s": 7.2, "lifetime_ps": 34, "percent_of_heat": 1.5}], "heat_capacity_weighted_anharmonic_linewidth_percent_of_frequency": 0.35, "cubic_forces_at_classical_thermal_displacements_percent_of_harmonic": 10, "four_phonon_percent_of_heat_carrying_phonons_scattering": 2, "tunnelling_percent_of_conductivity": 0}, "structure": {"cell": {"a": 5.502}, "sites": [["Mo", "4a", 0, 0, 0], ["Fe", "4c", 0.25, 0.25, 0.25], ["Si", "4b", 0.5, 0.5, 0.5]], "relaxed_in": "r²SCAN", "starting_structure": "a calculated one from the Open Quantum Materials Database"}, "ground_state": {"method": "r²SCAN", "program": "our DFT code", "energy_above_hull_meV_per_atom": 110, "magnetic_order": "none"}, "repeats": [{"of": "the phonons' Boltzmann equation", "report": ["Lattice thermal conductivity at 300 K: 39.0 W/(m K), as a mean over directions. phono3py solved the phonons' Boltzmann equation with three-phonon and isotope scattering, and FourPhonon's rates of four-phonon scattering. The force constants were fitted to the forces of VASP's r²SCAN in 78 randomly displaced supercells, without the long-range forces of Born charges, which need a gap. VASP repeated the displaced supercells, on our DFT code's structure, and its restoring forces differ by 0.6%. The whole fit was made again, to its forces alone.", "In r²SCAN the crystal has no gap, or one of under 0.1 eV. Heat that electrons carry, which is most of a good metal's, is left out, and so is their scattering of phonons. In our test, InAs, InSb and black phosphorus, whose calculated gaps are under 0.1 eV, came within 13% of their measured conductivities. Cu, TiC and θ-TaN came within 15% of the lattice's part in published calculations that have that scattering, but W was 4 times as high. Al was about 2 to 3.5 times as high as published even without it. TiN, HfN, TaC and NbC, which were checked for their high values, were 4 to 9 times as high as published lattice parts.", "The heat capacity is 2.55 MJ/(m³ K). In displacements as large as classical thermal motion's, the cubic forces are 10% of the harmonic ones. The strongest bonds set that figure, which says little of a loosely held atom. Over all the modes, most of which carry little heat, the phonons' widths are on average 0.4% of their frequencies. Four-phonon collisions make 2% of the scattering of those that carry the heat.", "Half of the heat is carried by phonons below 123 cm⁻¹, and nine tenths below 252, in a spectrum that reaches 435. Half is carried by free paths of over 62 nm, in modes that hold 2.9% of the heat capacity. Half is carried by phonons that are faster than 3.8 km/s, and half by those that live longer than 16 ps. These medians follow whichever modes still carry the heat, so more scattering can raise them.", "It would be 2% higher without four-phonon scattering, 11% higher with one isotope of each element, and 1% lower by relaxation times, which treat every collision as resisting the flow. Tunnelling between modes gives under 0.5% of it. Our own correction for the longest sound waves, which phono3py's mesh samples poorly, gives 8% of it. In grains of 100 nm, whose walls scatter every phonon, it is 20.8 W/(m K), or 53% as much.", "Any Born charges are our DFT code's, and the same programs solved the Boltzmann equation for both."], "run_times": {"this_calculation": ["phono3py and FourPhonon, phonon Boltzmann transport with three-phonon scattering and randomly sampled four-phonon processes, after a fit of force constants to given forces (3 atoms, 4,913 three-phonon q-points): 93 s on 16 vCPUs (AMD EPYC)."]}}], "notes_on_the_results": {"notes": ["The conductivity would be 2% higher without four-phonon scattering, and 1% lower in the relaxation-time approximation.", "Our own correction for the longest sound waves, which phono3py's mesh samples poorly, gives 8% of the conductivity.", "By the fitted force constants, the lowest optical mode at Γ is 278 cm⁻¹, with 47% of its kinetic energy on Mo, 35% on Fe and 18% on Si; and the lowest mode of the waves that double the cell, at L, is 171 cm⁻¹, moving the atoms mostly across the wavevector, with 67% of its kinetic energy on Mo and 29% on Fe. A mode can be low because its atoms are heavy, so these shares needn't show which atom is held most loosely.", "A separate calculation of its harmonic spectrum, by frozen waves, found no imaginary mode at its own wavevectors.", "The remaining notes are on the crystal's structure and ground state.", "The crystal lies 110 meV per atom above another structure of this formula, one from our own calculations in space group Cmcm.", "The ground state's bands, in r²SCAN, touch or overlap only slightly, and that functional can close a real gap."]}, "run_times": {"this_property": ["Our DFT code, r²SCAN single point, 78 runs: from 7 s (18 atoms, 84 k-points) to 64 s (30 atoms, 100 k-points) on 16 vCPUs, summing to 27 min.", "Our DFT code, r²SCAN single point, 4 runs (18 atoms, 4×4×4 k-mesh): 49 to 68 s each on 4 vCPUs (Intel Xeon), summing to 3.6 min.", "phono3py and FourPhonon, phonon Boltzmann transport with three-phonon scattering and randomly sampled four-phonon processes, after a fit of force constants to given forces (3 atoms, 4,913 three-phonon q-points): 96 s on 16 vCPUs (AMD EPYC)."]}}